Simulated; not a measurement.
{"step": "CH2CCH2* + O* → CH2CCH* + OH*", "face": "Mo(321)", "about": "Part of a network of reactions for the thermal atomic layer deposition of Mo on itself. The slab was cut from the crystal at rev-vdW-DF2's lattice (a = 3.149 Å), and is 8.2 Å thick, with its lowest 45% of atoms held. It has narrow (110) terraces, between close-packed steps. In rev-vdW-DF2's tests of this slab with Cl, CO and an adatom, a finer k-mesh than the energies' moved an energy of adsorption by up to 0.02 eV (0.9%), a wider cell (where the site was the same) by 0.010 eV (0.5%), and more held layers by 0.007 eV (0.4%), where the percentages are of those energies' mean size.", "method": "Plane-wave PAW DFT in our DFT code. rev-vdW-DF2 made the structures and vibrations, from starts that learned potentials proposed, and r²SCAN+rVV10, optB88-vdW and RPBE are single points on those structures. optB88-vdW is close kin to rev-vdW-DF2, so their agreement shows little, and RPBE has no dispersion, so it binds large fragments too weakly. A star marks what is adsorbed. Each fragment is alone in its cell on a clean face, where a film that grows is crowded and rough. Energies are electronic, with no zero-point energy unless they say so. The slab is Mo66, with its lowest 30 atoms held, in a cell of 1.11 nm² by 25 Å, with a dipole correction. Its k-mesh is 2×2 shifted for structures and 3×3 for energies, which are extrapolated from a Gaussian smearing of 0.2 eV. Each energy had a search for lower electronic states. rev-vdW-DF2's also tested for a magnet, and the other methods have spin only where it found one. Wavenumbers are with the slab held still, so by the reduced mass the stretch of a bond to one of its atoms is too low, by up to about half where that atom is much the lighter. Reactants and products are each at their lowest found, and apart, from runs that aren't among those timed here. Atoms count as bonded within 1.22 times the sum of their covalent radii plus 0.1 Å, and hollows of different stacking aren't told apart.", "search": "The learned potential PET-MAD began 18 scans and 40 guesses with the bonds half made, and refined the lowest, which it also tried at 24 other places. Another learned potential climbed from 32 copies of the lowest tops. DFT tried 2 of the lowest paths, and a lower one may exist. Moves between sites and conformers are taken to be faster than the step. One calculator jumped between all these structures, which is the likely cause of any warning on its trajectory's energy.", "known_errors": ["Against 15 barriers of small molecules on Ru, Rh, Ir and NiAl, derived from measurements (three are those of functionals that match molecular beams, one of them RPBE), the mean absolute error was 0.41 eV (46% of the mean size) in rev-vdW-DF2, 0.50 (55%) in r²SCAN+rVV10, 0.35 (39%) in optB88-vdW and 0.16 (18%) in RPBE. On average rev-vdW-DF2 put the 7 from the gas 0.56 eV (77%) too low, the 5 splittings on the surface 0.29 eV (31%) too low and the 3 recombinations 0.28 eV (22%) too high. In rev-vdW-DF2, 29 differences between them of over 0.2 eV (0.87 on average) were 58% off, and 86% had the right sign. So rev-vdW-DF2 missed our pass mark (0.2 eV and 25%, with differences under 50% off and 85% right in sign). RPBE met it. Trends between faces are barely tested. No measured case had a halogen, a precursor or a large ligand, or was on Mo or a silicide.", "A random 162 steps were searched again on PET-MAD alone, about three times as hard and from another seed. In rev-vdW-DF2 its top was over 0.1 eV lower (about 14% of a typical barrier) in 24, and that much higher in 11. Only 10 of the lower ones were converged saddles that lead to the products, and those were at most 0.5 eV lower.", "As a test of the program alone, VASP made r²SCAN+rVV10 single points on the same structures for 1099 steps of smaller fragments without spin. Its barriers differed from our DFT code's by a mean 0.004 eV (0.6% of their mean size), and by at most 0.03."], "outcome": "The top is a saddle that was converged on DFT's forces, with a negative curvature along its mode. DFT relaxations from its two sides gave the structures before and after it. Those could stop at 0.05 eV/Å, so either may be a shelf and no true minimum.", "top_above_the_reactants_eV": {"rev-vdW-DF2": 1.13, "r²SCAN+rVV10": 1.19, "optB88-vdW": 1.19, "RPBE": 1.11, "range": "0.08 eV, 7% of their mean size (0.06 eV without RPBE)"}, "reaction_energy_eV": {"rev-vdW-DF2": 0.01, "r²SCAN+rVV10": 0.02, "optB88-vdW": -0.03, "RPBE": -0.15, "range": "0.17 eV, of values near zero (0.05 eV without RPBE)", "signs": "too near zero to tell"}, "rates": {"about": "By transition-state theory, at kT/h over the highest in free energy of the top and the two sides, with no tunnelling, diffusion or count of equivalent paths. Where two fragments meet, a constant is per site, and is to be multiplied by both coverages. The adsorbate's atoms vibrate harmonically on a rigid slab, with imaginary modes and those under 50 cm⁻¹ raised to that, which understates the entropy of what is loosely bound.", "°C": [200, 300, 400], "forward": {"rev-vdW-DF2_zero_point_change_to_the_top_eV": -0.12, "rev-vdW-DF2_prefactor_over_the_top_at_300_°C_per_s": "8.2e+12", "log10_rate_constant_per_s": {"rev-vdW-DF2": [2.0, 4.0, 5.3], "r²SCAN+rVV10": [1.5, 3.5, 5.0], "optB88-vdW": [1.4, 3.5, 4.9], "RPBE": [2.3, 4.2, 5.5], "range": [0.9, 0.7, 0.6], "range_without_RPBE": [0.6, 0.5, 0.4]}}, "backward": {"rev-vdW-DF2_zero_point_change_to_the_top_eV": -0.16, "rev-vdW-DF2_prefactor_over_the_top_at_300_°C_per_s": "2.2e+12", "log10_rate_constant_per_s": {"rev-vdW-DF2": [2.0, 3.8, 5.1], "r²SCAN+rVV10": [1.6, 3.5, 4.8], "optB88-vdW": [1.0, 3.0, 4.4], "RPBE": [0.6, 2.7, 4.1], "range": [1.4, 1.1, 1.0], "range_without_RPBE": [1.0, 0.8, 0.7]}}}, "in_rev-vdW-DF2": {"apart": {"CH2CCH2*": "C to 3 Mo (×2); H to 1 Mo (×2); C to 2 Mo", "O*": "O to 3 Mo", "CH2CCH*": "C to 3 Mo; C to 4 Mo; C to 1 Mo", "OH*": "O to 2 Mo"}, "along_the_path": {"before": {"eV_against_the_top_on_the_structures_mesh": -0.84, "parting_C1–H3_Å": 1.16, "forming_H3–O8_Å": 2.31, "bonded": "C to 2 Mo; H to 1 Mo (×2); C to 3 Mo (×2); O to 2 Mo"}, "top": {"eV_against_the_top_on_the_structures_mesh": 0.0, "parting_C1–H3_Å": 1.44, "forming_H3–O8_Å": 1.29, "bonded": "C to 2 Mo; C to 3 Mo (×2); H to 1 Mo; O to 2 Mo"}, "after": {"eV_against_the_top_on_the_structures_mesh": -0.91, "parting_C1–H3_Å": 2.87, "forming_H3–O8_Å": 0.97, "bonded": "C to 3 Mo (×3); O to 2 Mo"}}, "at_the_top": {"bonds_to_the_slab_Å": {"C1–Mo(s)": [2.26, 2.28], "C4–Mo(s)": [2.15, 2.22, 2.23], "C5–Mo(s)": [2.38, 2.4, 2.43], "H7–Mo(s)": [2.17], "O8–Mo(s)": [1.96, 2.11]}, "own_bonds_Å": {"C1–H2": 1.1, "C1–C4": 1.43, "C4–C5": 1.5, "C5–H6": 1.12, "C5–H7": 1.14}, "bader_charge_e": -2.24, "bader_charges_e": {"C1": -0.6, "H2": 0.07, "H3": 0.37, "C4": -0.6, "C5": -0.41, "H6": 0.02, "H7": -0.02, "O8": -1.07}, "work_function_eV": {"clean": 4.45, "with_it": 4.45}, "d_band_centre_of_the_bonded_atoms_when_clean_eV": -0.18, "largest_move_of_a_slab_atom_Å": 0.18, "wavenumbers_cm-1": "1546i 223 253 278 308 330 366 402 406 500 561 575 673 809 891 1017 1055 1092 1196 1277 1295 2554 2777 2969", "structure_Å": "C1 0.00 0.00 1.10; H2 0.19 -0.18 2.17; H3 0.19 1.41 1.31; C4 -0.87 -0.91 0.42; C5 -1.84 -1.93 0.95; H6 -2.53 -1.45 1.69; H7 -1.28 -2.74 1.51; O8 0.96 2.42 1.53; Mo(s) -1.00 1.05 -0.64; Mo(s) 1.07 -0.97 -0.67; Mo(s) -1.88 -1.45 -1.40; Mo(s) -1.90 -4.16 -0.01; Mo(s) -3.98 -2.31 0.00; Mo(s) 0.06 3.43 0.12; Mo(s) 2.07 1.40 0.06"}}, "run_times": ["a search for a fragment's poses with the learned potential PET-MAD (73 atoms): 302 s on 16 vCPUs (Intel Xeon).", "a search for a step's saddles with the learned potential PET-MAD (74 atoms): 1,650 s on 16 vCPUs (Intel Xeon).", "rev-vdW-DF2 search for a saddle and its ends in our DFT code, with the learned potential PET-MAD choosing the steps (74 atoms): 529 s on 16 vCPUs (AMD EPYC).", "rev-vdW-DF2 relaxation of a slab in our DFT code (66 atoms): 29 s on 16 vCPUs (AMD EPYC).", "rev-vdW-DF2 single point on a slab in our DFT code, with a search for lower electronic states, 3 runs (66 to 74 atoms): 16 to 871 s each on 16 vCPUs (AMD EPYC, Intel Xeon).", "r²SCAN+rVV10 single point on a slab in our DFT code, with a search for lower electronic states, 2 runs (66 to 74 atoms): 117 to 145 s each on 16 vCPUs (AMD EPYC).", "optB88-vdW single point on a slab in our DFT code, with a search for lower electronic states, 2 runs (66 to 74 atoms): 36 to 65 s each on 16 vCPUs (AMD EPYC).", "RPBE single point on a slab in our DFT code, with a search for lower electronic states, 2 runs (66 to 74 atoms): 34 to 100 s each on 16 vCPUs (AMD EPYC, Intel Xeon).", "searches for saddles and their ends with a learned potential, and not DFT (74 atoms): 15 s on one shared H100.", "rev-vdW-DF2 force constants of an adsorbate by finite differences in our DFT code, 2 runs (74 atoms): 349 to 915 s each on 16 vCPUs (AMD EPYC, Intel Xeon)."]}